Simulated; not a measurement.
{"formula": "Rb4K2In2O5", "space_group": "C2/m", "property": "spin–orbit splittings at the band edges", "method": {"name": "r²SCAN with spin–orbit coupling", "program": "dft", "known_error": "In our tests on 11 semiconductors with no atom heavier than tellurium, r²SCAN's split-off energies were typically 5% under the measured ones (in Carrier and Wei, arXiv:cond-mat/0403409), while its gaps are usually too narrow, and its spin splittings have had only one test against measurement (Sakano et al., arXiv:1205.3005)."}, "notes": ["The bands, and so the gap, were made self-consistent with spin–orbit coupling, with no atom moved.", "The crystal has an inversion, which with time reversal keeps every level twofold, so no band's spins are split.", "Coordinates of k are in the reciprocal axes of the conventional cell.", "The remaining notes are on the crystal's structure and ground state.", "The gap of an oxide of Zn, Cd, In or tetravalent Sn in r²SCAN is often half the real one."], "values": {"r²SCAN_gap_without_the_coupling_eV": 2.01, "r²SCAN_gap_with_the_coupling_eV": 2.01, "valence_top_at": "near k = (0.21, 1, 0.48)", "conduction_bottom_at": "zone-boundary point k = (0, 0, 0.5)", "valence_spin_splitting_meV": 0, "valence_spin_splitting_coefficient_α_eV_Å": 0, "conduction_spin_splitting_meV": 0, "conduction_spin_splitting_coefficient_α_eV_Å": 0}, "structure": {"cell": {"a": 7.082, "b": 12.656, "c": 6.394, "beta": 95.69}, "sites": [["Rb", "4g", 0, 0.2223, 0], ["Rb", "4i", 0.3762, 0, 0.2164], ["K", "4h", 0, 0.2499, 0.5], ["In", "4i", 0.1266, 0, 0.703], ["O", "2a", 0, 0, 0], ["O", "8j", 0.2058, 0.365, 0.2643]], "relaxed_in": "r²SCAN", "starting_structure": "a guess, made by putting other elements into another crystal's structure, and relaxing or resizing it with learned potentials"}, "ground_state": {"method": "r²SCAN", "program": "dft", "energy_above_hull_meV_per_atom": 8, "magnetic_order": "none"}, "notes_on_the_results": {"notes": ["Without the coupling, neither edge is a threefold level that lies clear of the other bands, so no split-off energy is given."]}, "run_times": {"this_property": ["r²SCAN+SOC single point with band energies (13 atoms, 32 k-points, with a search for the band edges over many further k-points): 21 s on 16 vCPUs (Intel Xeon)."]}}